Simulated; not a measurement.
{"material": "Al0.67Sc0.33N with Ca on 12.5% of the cation sites and compensating vacancies on 4.17% of the N sites, stress-free", "wanted": "its permittivity, stiffness and piezoelectric constants", "series": ["Wurtzites with 6 Ca on cation sites and 2 anion vacancies, in a cell of 48 formula units, stress-free: the host changes", "Al0.67Sc0.33N with 6 X on cation sites and 2 anion vacancies, in a cell of 48 formula units, stress-free: the element X changes", "Al0.67Sc0.33N with 3n Ca on cation sites and n anion vacancies, in a cell of 48 formula units, stress-free: the number n changes"], "method": "Plane-wave PAW DFT in our DFT code, at 0 K, in a neutral periodic cell of 48 formula units, Al26Sc16Ca6N46, with a smooth cutoff centred at 570 eV (510 in HSE06). Structures were searched with the learned potential PET-MAD, and relaxed on the forces of r²SCAN+rVV10. The cations are in one fixed quasi-random arrangement. Vacancies and guest anions are on the lowest sites that a search of the stress-free phase found. The cell's a and c are relaxed, and it keeps its hexagonal shape. Values in r²SCAN, PBEsol, LDA and HSE06 are each relaxed again in that functional, on its own lattice. Gaps are between the last filled and the first empty level on four k-points that include Γ, after a search for lower electronic states. Optical permittivities and Born charges are by perturbation theory, on k-points that our DFT code refines. The ions' harmonic response, the stiffness and the Berry phases are by finite differences on the k-point (¼, ¼, ¼), and in HSE06 on those four points.", "definitions": "Permittivities are relative and at fixed strain, stiffnesses are at fixed field, and piezoelectric constants are the proper ones. All are those of one domain, with no part from moving walls, hopping defects or a change of phase. Axis 3 is c, from a cation to the anion that it bonds along c, and the tensors are averaged about it. d33f = e33/C33 and e31f = e31 − e33·C13/C33 are a clamped film's, kt² = e33²/(e33² + ε₀·ε33·C33), and the sound speed is the longitudinal one at open circuit. The effective polar frequency is that at which one vibration with all the Born charges' strength would give the ions' part of the permittivity. The shifts are means along axis 3, for a field or a strain along it, and linearity is tested only there. Coordinations are Hoppe's effective ones.", "known_errors": ["Mean errors of r²SCAN+rVV10 against measurements at room temperature, with marks that were set beforehand: undoped wurtzites' stiffness, 5% on 15 values (mark 10%); undoped wurtzites' piezoelectric constants, 17% on 6 values (mark 20%); undoped wurtzites' static permittivity, 8% on 5 values (mark 15%); AlScN's stiffness, 5% on 14 values (mark 10%) and 8% on 6 changes with doping (mark 50%); AlScN's piezoelectric constants e, 10% on 11 values (mark 20%) and 22% on 2 changes with doping (mark 50%); AlScN's piezoelectric constants d, 13% on 7 values (mark 30%); d33 in wurtzite alloys other than AlScN, 57% on 4 values (mark 30%), which misses; their gain in d33, 37% on 6 changes with doping (mark 50%); AlN alloys' coupling, 36% on 7 values (mark 30%) and 65% on 2 changes with doping (mark 50%), which misses; AlN alloys' sound speed, 6% on 5 values (mark 7%) and 20% on 3 changes with doping (mark 50%); AlN alloys' static permittivity, 19% on 8 values (mark 20%); wurtzites' optical permittivity, 12% on 11 values (mark 10%) and 37% on 5 changes with doping (mark 50%), which misses.", "For AlN and its alloys alone, the sizes were off by these amounts: static permittivity −35 to +15% (9 values); constants e −13 to +24% (14 values); constants d −22 to +28% (9 values); coupling −4 to +94% (7 values); stiffness −16 to +14% (19 values); optical permittivity −6 to −3% (3 values).", "Most alloys' measured values are films' or resonators', and laboratories differ by up to about half, so that error may not all be the method's. Strained films, GaN's piezoelectric constants and hosts other than AlN, GaN and ZnO weren't checked against measurements.", "Against denser k-meshes, in three alloys, the semilocal permittivities, stiffnesses and e33 moved by 0.2% at most, and the shears' e by under 2%.", "In 8 polar cells VASP, along our DFT code's patterns of shifts, differed on average by 12.6% in the ions' part of ε33, 1.2% in e33 and 0.3% in C33.", "In 12 nitride alloys, the standard deviation between two or three quasi-random arrangements was 0 to 8% in e33, 1 to 12% in d33f and 0 to 5% in ε33."], "doubts": ["Some of these results are doubtful; see the notes after them."], "phases": {"wurtzite": {"static_permittivity_33": {"r²SCAN+rVV10": 16.73, "r²SCAN": 16.08, "HSE06": 16.03}, "static_permittivity_11": {"r²SCAN+rVV10": 10.3, "r²SCAN": 10.34, "HSE06": 10.02}, "optical_permittivity_33": {"r²SCAN+rVV10": 5.49, "r²SCAN": 5.45, "HSE06": 5.14}, "optical_permittivity_11": {"r²SCAN+rVV10": 5.19, "r²SCAN": 5.16, "HSE06": 4.88}, "e33_C_per_m2": {"r²SCAN+rVV10": 3.11, "r²SCAN": 2.9, "HSE06": 3.03}, "e31_C_per_m2": {"r²SCAN+rVV10": -0.65, "r²SCAN": -0.64, "HSE06": -0.64}, "e15_C_per_m2": {"r²SCAN+rVV10": -0.26, "r²SCAN": -0.26, "HSE06": -0.25}, "d33_pm_per_V": {"r²SCAN+rVV10": 47.3, "r²SCAN": 41.1, "HSE06": 46.6}, "d31_pm_per_V": {"r²SCAN+rVV10": -16.6, "r²SCAN": -14.6, "HSE06": -16.3}, "d15_pm_per_V": {"r²SCAN+rVV10": -2.9, "r²SCAN": -2.9, "HSE06": -2.8}, "d33f_pm_per_V": {"r²SCAN+rVV10": 21.22, "r²SCAN": 19.19, "HSE06": 20.88}, "e31f_C_per_m2": {"r²SCAN+rVV10": -3.1, "r²SCAN": -2.82, "HSE06": -3.04}, "thickness_coupling_kt2_percent": {"r²SCAN+rVV10": 30.8, "r²SCAN": 28.1, "HSE06": 30.9}, "C33_GPa": {"r²SCAN+rVV10": 147, "r²SCAN": 151, "HSE06": 145}, "C11_GPa": {"r²SCAN+rVV10": 236, "r²SCAN": 235, "HSE06": 238}, "C12_GPa": {"r²SCAN+rVV10": 133, "r²SCAN": 129, "HSE06": 131}, "C13_GPa": {"r²SCAN+rVV10": 115, "r²SCAN": 113, "HSE06": 115}, "C44_GPa": {"r²SCAN+rVV10": 89, "r²SCAN": 88, "HSE06": 91}, "sound_speed_along_c_km_per_s": {"r²SCAN+rVV10": 8.03, "r²SCAN": 8.02, "HSE06": 8.01}, "gap_eV": {"r²SCAN+rVV10": 2.04, "r²SCAN": 2.12, "HSE06": 2.78}, "lattice_constants_A": {"r²SCAN+rVV10": [3.383, 4.9], "r²SCAN": [3.384, 4.928], "HSE06": [3.384, 4.907]}, "no_value": {"PBEsol": "It had 1 of its 24 columns turn over. It ended with a mean buckling of 0.33 Å, 4 columns flat, and its atoms 0.20 Å rms sideways from their sites.", "LDA": "It had 1 of its 24 columns turn over. It ended with a mean buckling of 0.31 Å, 4 columns flat, and its atoms 0.20 Å rms sideways from their sites."}, "what_explains_them_in_r²SCAN+rVV10": {"c_over_a": 1.448, "mean_u": 0.4234, "least_and_most_buckling_of_a_column_A": [-0.07, 0.63], "volume_per_cation_site_A3": 24.27, "density_g_per_cm3": 3.286, "by_element": {"Al": {"coordination": 3.8, "bond_A": 1.903, "bader_charge_e": 2.48, "born_charge_11_33_e": [2.6, 2.71], "shift_against_N_pm_per_MV_per_cm": 0.46, "shift_against_N_pm_per_percent_of_strain": 4.39}, "Sc": {"coordination": 4.1, "bond_A": 2.104, "bader_charge_e": 1.88, "born_charge_11_33_e": [2.96, 3.28], "shift_against_N_pm_per_MV_per_cm": 0.57, "shift_against_N_pm_per_percent_of_strain": 3.68}, "Ca": {"coordination": 3.6, "bond_A": 2.303, "bader_charge_e": 1.43, "born_charge_11_33_e": [2.25, 2.4], "shift_against_N_pm_per_MV_per_cm": 0.73, "shift_against_N_pm_per_percent_of_strain": 4.27}, "N": {"coordination": 3.6, "bond_A": 1.966, "bader_charge_e": -2.24, "born_charge_11_33_e": [-2.79, -2.98]}}, "largest_shear_stress_that_the_held_shape_leaves_GPa": 0.8, "vacancies'_and_guest_anions'_sites": [{"what": "anion vacancy", "bonded_sites": ["Al", "Al", "Al", "Ca"], "nearest_dopant_A": 2.0, "nearest_vacancy_A": 4.6}, {"what": "anion vacancy", "bonded_sites": ["Al", "Al", "Ca", "Ca"], "nearest_dopant_A": 2.0, "nearest_vacancy_A": 4.6}], "effective_polar_frequency_11_33_per_cm": [551, 396], "ions'_part_of_the_permittivity_33": {"linear": 11.24, "between fields of ±1 MV/cm": 11.52}, "with_the_ions_clamped": {"e33_C_per_m2": -0.31, "C33_GPa": 315}, "ions'_part_of_e33_C_per_m2": {"linear": 3.42, "between strains of ±0.5%": 7.89}}}}, "changes": {"from": "AlN with Sc on 33.3% of the cation sites, stress-free", "the wurtzite phase's static permittivity along c": {"r²SCAN+rVV10": 3.8, "r²SCAN": 3.19, "HSE06": 3.25, "methods_agree_on_the_sign": "yes"}, "the wurtzite phase's e33, in C/m²": {"r²SCAN+rVV10": 0.59, "r²SCAN": 0.49, "HSE06": 0.5, "methods_agree_on_the_sign": "yes"}, "the wurtzite phase's d33 with its plane clamped, in pm/V": {"r²SCAN+rVV10": 9.16, "r²SCAN": 7.87, "HSE06": 8.71, "methods_agree_on_the_sign": "yes"}, "the wurtzite phase's thickness coupling kt², in %": {"r²SCAN+rVV10": 9.8, "r²SCAN": 8.8, "HSE06": 9.5, "methods_agree_on_the_sign": "yes"}, "the wurtzite phase's C33, in GPa": {"r²SCAN+rVV10": -62, "r²SCAN": -62, "HSE06": -63, "methods_agree_on_the_sign": "yes"}}, "r²SCAN+rVV10_structure_of_the_wurtzite_phase": {"cell_A": [[10.148, 0.0, 0.0], [0.0, 11.717, 0.0], [0.0, 0.0, 9.799]], "fractional_positions": {"Al": "0.0019 0.9952 0.0044; 0.1734 0.2452 0.0017; 0.0014 0.1539 0.1868; 0.9910 0.9725 0.5217; 0.9957 0.1579 0.7694; 0.1607 0.9233 0.2554; 0.9991 0.4912 0.4490; 0.9911 0.6954 0.7312; 0.1678 0.9254 0.7581; 0.3416 0.1617 0.2686; 0.5126 0.4041 0.2690; 0.5043 0.2425 0.5100; 0.3446 0.4950 0.0237; 0.4995 0.7592 0.0055; 0.5120 0.9204 0.2615; 0.5076 0.7514 0.5029; 0.5032 0.9157 0.7493; 0.8345 0.2402 0.0090; 0.6634 0.1598 0.2593; 0.6705 0.0071 0.5110; 0.7883 0.2586 0.5203; 0.6730 0.1600 0.7563; 0.8292 0.9324 0.2536; 0.6651 0.5043 0.5096; 0.6674 0.6814 0.7636; 0.8311 0.9273 0.7603", "Sc": "0.1797 0.4034 0.2452; 0.0073 0.4963 0.0291; 0.1641 0.7494 0.9800; 0.1665 0.7498 0.5180; 0.3298 0.9967 0.0108; 0.4977 0.2508 0.9956; 0.3414 0.9895 0.4853; 0.3297 0.1608 0.7386; 0.5040 0.4187 0.7319; 0.3376 0.6804 0.2365; 0.3438 0.5069 0.4786; 0.3508 0.6737 0.7519; 0.6648 0.0009 0.9946; 0.8252 0.3984 0.2457; 0.8355 0.7591 0.9865; 0.6578 0.6641 0.2331", "Ca": "0.1377 0.2310 0.4886; 0.1684 0.4264 0.7478; 0.9966 0.6883 0.2762; 0.8570 0.4203 0.7377; 0.6691 0.4963 0.9783; 0.8055 0.7577 0.4990", "N": "0.0003 0.9965 0.1984; 0.1668 0.2224 0.2157; 0.1609 0.4205 0.4633; 0.9999 0.0006 0.7052; 0.1453 0.2354 0.7236; 0.0020 0.1607 0.9751; 0.1827 0.4085 0.0054; 0.9976 0.4972 0.2464; 0.1717 0.7733 0.1918; 0.9988 0.6357 0.5375; 0.1433 0.9216 0.4490; 0.1632 0.7658 0.7273; 0.9979 0.6451 0.9159; 0.1544 0.9269 0.9470; 0.3372 0.9990 0.2346; 0.5011 0.2440 0.2158; 0.3497 0.1649 0.4649; 0.5214 0.4009 0.4691; 0.3342 0.9832 0.7018; 0.5184 0.2372 0.7042; 0.3245 0.1640 0.9556; 0.4739 0.4132 0.9396; 0.3581 0.4937 0.2271; 0.4998 0.7735 0.1948; 0.3411 0.6906 0.4578; 0.5290 0.9107 0.4540; 0.3453 0.5151 0.6845; 0.5212 0.7621 0.6953; 0.3460 0.6583 0.9751; 0.4932 0.9100 0.9409; 0.6625 0.0060 0.2068; 0.8339 0.2205 0.2078; 0.6602 0.1643 0.4536; 0.8328 0.4083 0.4760; 0.6669 0.0006 0.7090; 0.8390 0.2199 0.6921; 0.6810 0.1729 0.9463; 0.8623 0.3919 0.9784; 0.6598 0.4829 0.2112; 0.8178 0.7763 0.2074; 0.6350 0.6488 0.4417; 0.8333 0.9526 0.4470; 0.6720 0.5248 0.7073; 0.8275 0.7693 0.7332; 0.6560 0.6890 0.9578; 0.8454 0.9344 0.9488"}}, "notes_on_the_results": {"doubts": ["The wurtzite phase's ions don't respond linearly to strains of ±0.5% in r²SCAN+rVV10, so its linear values may hold only for much smaller ones."]}, "run_times": ["one phase's search with PET-MAD, and its r²SCAN+rVV10 relaxations in our DFT code, 2 runs (94 atoms): 872 to 1,516 s each on 8 vCPUs (AMD EPYC).", "r²SCAN+rVV10 relaxations and responses to fields and strains, for 1 phase, in our DFT code (94 atoms): 698 s on 16 vCPUs (AMD EPYC).", "the phases relaxed again in r²SCAN, in our DFT code, with steps from PET-MAD (94 atoms): 39 s on 8 vCPUs (AMD EPYC).", "r²SCAN relaxations and responses to fields and strains, for 1 phase, in our DFT code (94 atoms): 1,382 s on 16 vCPUs (Intel Xeon).", "the phases relaxed again in PBEsol, in our DFT code, with steps from PET-MAD (94 atoms): 41 s on 8 vCPUs (AMD EPYC).", "the phases relaxed again in LDA, in our DFT code, with steps from PET-MAD (94 atoms): 65 s on 8 vCPUs (AMD EPYC).", "HSE06 relaxations and responses to fields and strains, for 1 phase, in our DFT code (94 atoms): 152 s on one H200."]}